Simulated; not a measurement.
{"formula": "Sr2Cu(SeO3)3", "space_group": "P-1", "property": "orbital make-up of the electronic states", "method": {"name": "r²SCAN, with Löwdin's projections of the states", "program": "our DFT code", "known_error": "In our tests on 61 crystals, our DFT code and VASP agreed within 0.05 eV on a centre and 1 point on a share nine times in ten, but another choice of orbitals often changes a share by 10 to 60% of itself, and typically moves a centre by 0.1 eV, or by 0.3 for an early metal's d and 0.7 for a metal's p."}, "notes": ["Our DFT code projects the states on free atoms' orbitals, made orthogonal by Löwdin's method, and our own script averages over energy, so counts and shares are approximate.", "A shell's centre is the mean energy of the middle 80% of its filled states, over all its element's atoms, and its marks are the means around their 10% and 90% points. Its count includes its share of the bonds, so a formally empty shell has one too.", "What a shell has below the lowest energy that is counted, as in the 2s bands of N, O and F, is left out, so its count can be short.", "Energies are from the valence-band top, and states are counted down to −12 eV. A shell may have gaps between its marks, so its centre is a mean and needn't be a level. Weight in a distant band can pull a mark far out, and the centre too.", "The shares of the highest filled and the lowest empty state are means over any states that are degenerate with them. Those within 0.3 eV can differ, since a flatter band nearby can outweigh that state.", "The rest of the states lies in shells that aren't named, such as most elements' outer s, or in no orbital, as between the atoms. Most metals' empty p shells aren't projected on, so their neighbours' counts and shares take in part of that weight.", "The empty d shell of Sr is projected on for the shares, and not for the counts.", "The d shell of Sr is wide enough to take in part of the neighbours' states, so its weight in the filled states can be too high.", "These states are calculated without spin–orbit coupling, which would split Se 4p.", "The remaining notes are on the crystal's structure and ground state.", "r²SCAN binds monovalent Cu in oxides too weakly against divalent Cu and the metal, by about 0.1 eV for each Cu atom in our test against measurement. So it makes Cu₂O unstable against CuO and Cu, though the real one is stable.", "r²SCAN can choose the wrong magnetic order, or give one to a crystal that really has none."], "caution": "The crystal's structure or ground state is in some doubt; see the notes after the results.", "values": {"filled_shells": {"Cu 3d": {"electrons_per_atom": 9.2, "centre_eV": -1.99, "lower_mark_eV": -4.5, "upper_mark_eV": -0.5}, "Se 4p": {"electrons_per_atom": 2.1, "centre_eV": -5.34, "lower_mark_eV": -6.9, "upper_mark_eV": -1.7}, "O 2p": {"electrons_per_atom": 5.0, "centre_eV": -3.18, "lower_mark_eV": -6.5, "upper_mark_eV": -1.2}}, "shares_within_0.3_eV_of_the_valence_band_top_percent": {"Cu 3d": 48, "O 2p": 41, "Se 4p": 4, "Sr 4d": 1, "the rest": 6}, "shares_within_0.3_eV_of_the_conduction_band_bottom_percent": {"Cu 3d": 62, "O 2p": 28, "Se 4p": 3, "Sr 4d": 1, "the rest": 6}, "shares_of_the_highest_filled_state_percent": {"Cu 3d": 54, "O 2p": 36, "Se 4p": 4, "Sr 4d": 1, "the rest": 6}, "shares_of_the_lowest_empty_state_percent": {"Cu 3d": 62, "O 2p": 28, "Se 4p": 3, "the rest": 7}}, "structure": {"cell": {"a": 7.206, "b": 7.774, "c": 8.646, "alpha": 102.58, "beta": 105.24, "gamma": 96.37}, "sites": [["Sr", "2i", 0.1223, 0.4858, 0.3066], ["Sr", "2i", 0.2594, 0.911, 0.1088], ["Cu", "2i", 0.4122, 0.6588, 0.7511], ["Se", "2i", 0.1328, 0.9183, 0.7031], ["Se", "2i", 0.2741, 0.3677, 0.912], ["Se", "2i", 0.3982, 0.2024, 0.5305], ["O", "2i", 0.0164, 0.1303, 0.183], ["O", "2i", 0.0309, 0.2945, 0.8529], ["O", "2i", 0.1598, 0.7025, 0.6157], ["O", "2i", 0.2717, 0.591, 0.9067], ["O", "2i", 0.3152, 0.399, 0.5597], ["O", "2i", 0.3331, 0.3794, 0.1194], ["O", "2i", 0.3469, 0.9937, 0.8559], ["O", "2i", 0.3764, 0.7525, 0.3337], ["O", "2i", 0.4422, 0.1847, 0.3431]], "relaxed_in": "r²SCAN", "starting_structure": "a calculated one from the Materials Project"}, "ground_state": {"method": "r²SCAN", "program": "our DFT code", "energy_above_hull_meV_per_atom": 3, "magnetic_order": "antiferromagnetic"}, "notes_on_the_results": {"notes": ["The remaining notes are on the crystal's structure and ground state.", "Without a U, the gap in r²SCAN of a compound with moments on an open d shell can be several times too narrow."]}, "run_times": {"this_property": ["Our DFT code, r²SCAN single point with density of states, 2 runs (60 atoms, 36 k-points, 240-point k-mesh for the density of states, spin-polarised): 8.5 to 8.7 min each on 16 vCPUs (AMD EPYC).", "Of these, the runs added for the analysis of the shells (methods run: r²SCAN) used 2.3 vCPU-hours.", "Of these, the runs added for the analysis of the band edges (methods run: r²SCAN) used 2.3 vCPU-hours.", "A calculation may also rest on runs that weren't added for it."]}}